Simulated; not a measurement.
{"formula": "Pb2USe4", "space_group": "Pbam", "property": "Bader charges", "method": {"name": "r²SCAN+rVV10, with Bader's analysis of the density", "program": "our DFT code", "known_error": "In our tests on over 100 crystals, our DFT code's and VASP's mean charges of an element differed by 0.01 e in the median, and by about 0.3 e at most, in perchlorates, where our DFT code's match a calculation with all the electrons."}, "notes": ["Sites are numbered by element in the order of the structure's list, and are given only where an element's atoms differ by 0.05 e or more.", "A Bader charge is not an oxidation state: in a salt it's usually smaller, and in an alloy it also counts how the atoms share the space.", "Our own script averages the atoms' charges, and gives any maximum of the density on a bond between two like atoms of a non-metal or metalloid to those atoms.", "The values leave out spin–orbit coupling.", "The remaining notes are on the crystal's structure and ground state.", "A partly filled 5f shell has several states in r²SCAN, and a calculation can end in one that is up to 0.1 eV per atom above the lowest, with another gap and another ranking of the magnetic orders.", "The ground state's moments on uranium are the spins alone, without the orbital moments that spin–orbit coupling brings. The real moments on uranium, and their order, may be quite different, or they may vanish.", "r²SCAN puts the filled 5f levels of uranium too high and the empty ones too low, so the real gap may be much wider than r²SCAN's.", "With spin–orbit coupling a gap in r²SCAN+rVV10 is usually too narrow, so it needn't be nearer the real one than the gap without.", "r²SCAN+rVV10 can choose the wrong magnetic order, or give one to a crystal that really has none."], "structure": {"cell": {"a": 7.629, "b": 12.951, "c": 4.26}, "sites": [["Pb", "4g", 0.1254, 0.332, 0], ["U", "2b", 0, 0, 0.5], ["Se", "4g", 0.2406, 0.0435, 0], ["Se", "4h", 0.1191, 0.7946, 0.5]], "relaxed_in": "r²SCAN+rVV10", "starting_structure": "a calculated one from the Alexandria database"}, "values": {"mean_charges_e": {"Pb": 0.97, "U": 1.98, "Se": -0.98}, "charges_of_unlike_sites_e": {"Se1": -1.02, "Se2": -0.94}, "mean_basin_volumes_Å3": {"Pb": 27.1, "U": 21.0, "Se": 33.7}}, "ground_state": {"method": "r²SCAN+rVV10", "program": "our DFT code", "energy_above_hull_meV_per_atom": 28, "magnetic_order": "ferromagnetic"}, "run_times": {"this_property": ["Our DFT code, r²SCAN+rVV10 single point with Bader charges (14 atoms, 96 k-points, spin-polarised): 5.5 min on 16 vCPUs (Intel Xeon)."]}}